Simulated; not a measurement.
{"formula": "Mg2Au2Bi", "space_group": "P4/mbm", "property": "Bader charges", "method": {"name": "r²SCAN, with Bader's analysis of the density", "program": "our DFT code", "known_error": "In our tests on over 100 crystals, our DFT code's and VASP's mean charges of an element differed by 0.01 e in the median, and by about 0.3 e at most, in perchlorates, where our DFT code's match a calculation with all the electrons."}, "notes": ["A Bader charge is not an oxidation state: in a salt it's usually smaller, and in an alloy it also counts how the atoms share the space.", "Our own script averages the atoms' charges, and gives any maximum of the density on a bond between two like atoms of a non-metal or metalloid to those atoms.", "Electrons between the atoms, as in an electride, count as an atom's unless the density has a maximum there.", "The values leave out spin–orbit coupling."], "values": {"mean_charges_e": {"Mg": 1.61, "Au": -1.52, "Bi": -0.18}, "mean_basin_volumes_Å3": {"Mg": 6.3, "Au": 30.2, "Bi": 29.9}}, "structure": {"cell": {"a": 7.868, "c": 3.332}, "sites": [["Mg", "4g", 0.1604, 0.6604, 0], ["Au", "4h", 0.3696, 0.8696, 0.5], ["Bi", "2b", 0, 0, 0.5]], "relaxed_in": "r²SCAN", "starting_structure": "a calculated one from the Alexandria database"}, "ground_state": {"method": "r²SCAN", "program": "our DFT code", "energy_above_hull_meV_per_atom": 88, "magnetic_order": "none"}, "run_times": {"this_property": ["Our DFT code, r²SCAN single point with Bader charges (10 atoms, 450 k-points): 29 s on 4 vCPUs (AMD EPYC)."]}}